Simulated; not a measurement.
{"formula": "Sc2Ni3Rh3", "space_group": "Pmmm", "property": "magnetic ground state among collinear orders", "method": {"name": "r²SCAN", "program": "dft", "known_error": "On metals of V to Ni other than oxides and halides in our tests, it told rightly whether a magnet has a net moment or is an antiferromagnet in 82 of 96, made strong magnets' net moments 14% too large on average, and gave moments to 13 of 22 that have no magnetic order. Its competing phases and elements may have used any of our builds. Put on one zero, their energies agreed within 0.13 meV per atom in nine of ten, but about one magnetic run in fifty ended in another state."}, "notes": ["The moments are spins alone, and a site's is that within a sphere whose radius is about 0.4 of its atom's shortest bond.", "A label such as Ni1 counts that element's sites, in the structure's order.", "Moments that are too large can reverse the polarisation's sign, as they do in iron.", "In our tests r²SCAN made most magnetic metals' net moments too large, a few by over half. A weak moment can be several times too large, and even a large one may not be real."], "caution": "Some of these results are doubtful; see the notes after them.", "structure": {"cell": {"a": 3.831, "b": 3.883, "c": 7.393}, "sites": [["Sc", "2q", 0, 0, 0.248], ["Ni", "1e", 0, 0.5, 0], ["Ni", "2t", 0.5, 0.5, 0.2436], ["Rh", "1b", 0.5, 0, 0], ["Rh", "1d", 0.5, 0, 0.5], ["Rh", "1g", 0, 0.5, 0.5]], "relaxed_in": "r²SCAN", "starting_structure": "a calculated one from the Alexandria database"}, "values": {"magnetic_order": "ferromagnetic", "kind_of_order_is_decided_in_this_method": true, "net_moment_μB_per_formula_unit": 2.51, "magnetisation_T": 0.27, "site_moments_μB": {"Sc": -0.08, "Ni1": 0.6, "Ni2": 0.68, "Rh1": 0.35, "Rh2": 0.33, "Rh3": 0.35}, "spin_polarisation_at_fermi_level_percent": -26, "list_of_orders": [{"order": "parallel spins", "energy_meV_per_magnetic_atom": 0}, {"order": "no moments", "energy_meV_per_magnetic_atom": 22}]}, "ground_state": {"method": "r²SCAN", "program": "dft", "energy_above_hull_meV_per_atom": 55}, "notes_on_the_results": {"notes": ["By their coarse meshes of k-points, the list's energies can be several meV off.", "The polarisation is averaged over about 0.1 eV, and is negative since it favours the minority spin.", "This is the lowest state found from 13 collinear starts. The list's distances and energies, per magnetic atom, are from rougher runs with fewer k-points, on the structure relaxed from parallel spins. With the two compared states relaxed and with the full k-points, the best other state lies 23 meV per magnetic atom higher. The atoms that count as magnetic here are all of the Ni and 2/3 of the Rh."]}}